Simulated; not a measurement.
{"formula": "Sc5Co2Rh", "space_group": "I4/mcm", "property": "electric field gradients and quadrupole couplings", "method": {"name": "r²SCAN", "program": "dft", "known_error": "In our tests on 74 crystals, none a known magnet or with a U, 83 quadrupole couplings lay typically 10% from the measured ones, but small ones can be far off, and in four salts with nearly degenerate d orbitals Fe's Mössbauer splittings were mostly 1.6 to 3 times too large."}, "notes": ["The gradients are for atoms at rest. Vzz is the tensor's principal value of largest size. A coupling is the size of eQVzz/h, for the isotope's tabulated quadrupole moment Q (Stone, IAEA, INDC(NDS)-0833, 2021). A site's number counts its element's sites in the structure's order.", "The gradients are those of the magnetic state, whose order, uneven filling of the orbitals or slight distortion can give a site a gradient or an asymmetry that the structure's symmetry forbids. Where it makes a site's atoms differ, the largest is given. An NQR line leaves out the hyperfine field of that order, which would split it.", "The remaining notes are on the crystal's structure and ground state.", "r²SCAN puts the magnetic metals Cr, Fe and Co too low in energy beside many of their compounds, so one that has been made can seem unstable, most of all where that element is among its competing phases.", "r²SCAN can give a metal moments that are too large, or that the real one lacks, and can choose the wrong order."], "caution": "Some of these results are doubtful; see the notes after them.", "structure": {"cell": {"a": 6.583, "c": 13.619}, "sites": [["Sc", "4c", 0, 0, 0], ["Sc", "16l", 0.1775, 0.6775, 0.1432], ["Co", "8h", 0.3841, 0.8841, 0], ["Rh", "4a", 0, 0, 0.25]], "relaxed_in": "r²SCAN", "starting_structure": "a calculated one from the Alexandria database"}, "values": {"sites": {"Sc1": {"Vzz_1e21_V_per_m2": 3.16, "asymmetry": 0.0, "Vzz_axis": "along c", "isotope": "45Sc", "quadrupole_coupling_size_MHz": 16.8, "highest_NQR_line_MHz": 3.61}, "Sc2": {"Vzz_1e21_V_per_m2": 1.44, "asymmetry": 0.34, "Vzz_axis": "at 28° to its shortest bond (to Co)", "isotope": "45Sc", "quadrupole_coupling_size_MHz": 7.68, "highest_NQR_line_MHz": 1.63}, "Co": {"Vzz_1e21_V_per_m2": 1.87, "asymmetry": 0.53, "isotope": "59Co", "quadrupole_coupling_size_MHz": 19.0, "highest_NQR_line_MHz": 3.96}, "Rh": {"Vzz_1e21_V_per_m2": -7.71, "asymmetry": 0.0}}}, "ground_state": {"method": "r²SCAN", "program": "dft", "energy_above_hull_meV_per_atom": 53, "magnetic_order": "antiferromagnetic", "kind_of_order_is_decided_in_this_method": false}, "notes_on_the_results": {"notes": ["At Co and Rh, a coarser mesh of k-points may change the gradient by up to a quarter, or by 0.04 × 10²¹ V/m² where it is small.", "The remaining notes are on the crystal's structure and ground state.", "The magnetic order is undecided, since the lowest states are too close to rank with confidence."]}, "run_times": {"this_property": ["r²SCAN single point with electric field gradients, 2 runs (32 atoms, spin-polarised): 56 s (100 k-points) and 96 s (192 k-points) on 16 vCPUs (AMD EPYC)."]}}